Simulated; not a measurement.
{"formula": "InAlP2", "space_group": "I-42d", "property": "point defect", "of": {"defect": "P on In's site"}, "method": {"name": "HSE06 supercell at one k-point, with the atoms held where r²SCAN left them after a search in PBEsol, and corrected for its size", "program": "VASP 6.6.1, with our DFT code for the band gap and the permittivities, and pydefect 0.10.1 for the correction", "known_error": "This sort of defect wasn't checked systematically, but donors' levels deeper than 0.1 eV were 0.3 eV from measured ones on average, and anion vacancies' 0.5 eV."}, "notes": ["Charges from +2 to −2 were calculated, in a supercell of 48 atoms whose images lie 10.6 Å apart. There, at one mean-value k-point, away from Γ, VASP relaxed 15 defect structures with PBEsol, and then, with r²SCAN, the best at each charge that the defect held. A relaxation stops, often at its first step in the second functional, once it is predicted to gain under 4 meV more in the first or 8 meV in the second, and that gain is counted. One that runs out of steps may have up to 50 meV left. The size correction (after Kumagai and Oba) uses a static permittivity of 10.9 to 11.1 by axis.", "Only the nearest neighbours are listed, so longer bonds may be left out.", "The remaining notes are on the crystal's structure and ground state.", "The gap in r²SCAN is typically 20 to 30% too narrow, by our tests."], "values": {"host_band_gap_eV": 2.36, "stable_charges": [2, 1, 0, -1], "transition_levels": [{"charges": "+2/+1", "above_valence_band_eV": 1.02, "below_conduction_band_eV": 1.34}, {"charges": "+1/0", "above_valence_band_eV": 1.33, "below_conduction_band_eV": 1.03}, {"charges": "0/-1", "above_valence_band_eV": 2.0, "below_conduction_band_eV": 0.35}]}, "structure": {"cell": {"a": 5.691, "c": 11.327}, "sites": [["In", "4a", 0, 0, 0], ["Al", "4b", 0, 0, 0.5], ["P", "8d", 0.2773, 0.25, 0.125]], "relaxed_in": "r²SCAN", "starting_structure": "a calculated one from the Alexandria database"}, "ground_state": {"method": "r²SCAN", "program": "our DFT code", "energy_above_hull_meV_per_atom": 0, "magnetic_order": "none"}, "notes_on_the_results": {"notes": ["VASP then ran HSE06 on five of the defect's structures and on the perfect cell, with the atoms held. Those are the states that were stable in r²SCAN or might become so, and the hybrid hasn't tested any other charge. The valence-band top is the perfect cell's highest level, moved by r²SCAN's step from its k-point to the true top, and the gap of 2.4 eV is HSE06's by our DFT code.", "As the Fermi level rises through the gap, the defect's charge goes from +2 to +1, then 0, then −1. (+2/+1) lies 1.02 eV above the valence-band top and 1.34 eV below the conduction-band bottom. (+1/0) lies 1.33 eV above the valence-band top and 1.03 eV below the conduction-band bottom. (0/−1) lies 2.00 eV above the valence-band top and 0.35 eV below the conduction-band bottom.", "Counting from the valence-band top, the study from r²SCAN's energies, in the same gap, has (+2/+1) at 0.92 eV; (+1/0) at 1.29 eV; (0/−1) at 2.00 eV.", "At a charge of +2, it has 4 P at 2.27 Å, where In had 4 P at 2.55 Å. At a charge of +1, with one unpaired electron and 67% of the atoms' spin on three P, it has 4 P at 2.31 to 2.43 Å, where In had 4 P at 2.55 Å. At a charge of 0, it has 4 P at 2.36 to 2.54 Å, where In had 4 P at 2.55 Å. At a charge of −1, with one unpaired electron and 60% of the atoms' spin on two P, it has 3 P at 2.26 to 2.40 Å, where In had 4 P at 2.55 Å (of which 1 P is now 3.42 Å away), and lies 1.1 Å off the site."]}, "run_times": {"this_property": ["Our DFT code, r²SCAN single point (8 atoms, 75 k-points): 5 s on 4 vCPUs (AMD EPYC).", "Our DFT code, HSE06 single point with band energies (8 atoms, 75 k-points, bands at 3 k-points): 38 s on 16 vCPUs (AMD EPYC).", "Our DFT code, r²SCAN single point with band energies (8 atoms, 5×5×5 k-mesh, bands at 4 k-points): 6 s on 4 vCPUs (AMD EPYC).", "Our DFT code, r²SCAN DFPT Γ-point phonons, permittivity and Born charges with their ground state (8 atoms, 75 k-points, 7×7×7 k-mesh for the density and further k-points of its own for the field's response): 26 s on 16 vCPUs (AMD EPYC).", "pydefect, finite-size charge corrections, 19 runs: 2 to 3 s each on 4 vCPUs, summing to 40 s.", "Its runs, timed or not, include those on the perfect crystal, and the semilocal search for the defect's structures."]}}